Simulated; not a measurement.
{"formula": "ScRhF6", "space_group": "R-3", "property": "point defect", "of": {"defect": "Sm on Sc's site"}, "method": {"name": "r²SCAN supercell at one k-point, searched from several starting structures in PBEsol, corrected for its size, and set against HSE06's band edges, with the 4f electrons of Sm held in the core, as many as Sm³⁺ has", "program": "VASP 6.6.1, with our DFT code for the band edges and the permittivity, and pydefect 0.10.1 for the correction", "known_error": "This sort of defect wasn't checked systematically, but donors' levels deeper than 0.1 eV were 0.4 eV from measured ones on average, and anion vacancies' 0.6 eV; any level at which the 4f shell of Sm gains or loses an electron is missing, and so is any charge that needs one; formation energies were 0.5 eV off for Schottky and Frenkel pairs, nearly all in halides, and a like calculation of neutral oxygen vacancies was 0.8 eV off."}, "notes": ["Charges from +2 to −2 were calculated, in a supercell of 64 atoms whose images lie 10.2 Å apart. There, at one k-point, VASP relaxed twelve defect structures with PBEsol, and then, with r²SCAN, the best at each charge that the defect held. A relaxation stops, often at its first step in the second functional, once it is predicted to gain under 4 meV more in the first or 8 meV in the second, and that gain is counted. One that runs out of steps may have up to 50 meV left. The size correction (after Kumagai and Oba) uses a static permittivity of 6.0 to 6.7 by axis.", "An electron that might trap itself beside it wasn't sought. Only the nearest neighbours are listed, so longer bonds may be left out.", "The remaining notes are on the crystal's structure and ground state.", "In our tests on compounds of Rh, Ir, Pd, Pt or Au with oxygen or a halogen, the gap in r²SCAN was typically 30 to 50% narrower than HSE06's, which may itself be too wide."], "caution": "Some of these results are doubtful; see the notes after them.", "structure": {"cell": {"a": 5.121, "c": 13.945}, "sites": [["Sc", "3a", 0, 0, 0], ["Rh", "3b", 0, 0, 0.5], ["F", "18f", 0.0053, 0.3712, 0.2494]], "relaxed_in": "r²SCAN", "starting_structure": "a calculated one, made by putting other elements into a structure from the Materials Project or the Crystallography Open Database and relaxing it with the learned potential PET-OMat"}, "values": {"stable_charges": null, "transition_levels": null, "formation_energy_with_fermi_level_at_valence_band_top_eV": null, "formation_energy_with_fermi_level_in_mid_gap_eV": null}, "ground_state": {"method": "r²SCAN", "program": "our DFT code", "energy_above_hull_meV_per_atom": 22, "magnetic_order": "none"}, "notes_on_the_results": {"notes": ["The band edges are HSE06's, by our DFT code, 4.3 eV apart. Aligned by the mean electrostatic potential, HSE06's valence-band top lies 1.22 eV below r²SCAN's, and its conduction-band bottom 0.75 eV above r²SCAN's, whose gap is 2.35 eV with the supercell's settings. Unless it is said below, a deep level stays put while those edges move, so its depth changes by that edge's shift.", "The defect's levels aren't settled, since at a charge of +2 a run didn't finish or didn't settle.", "The study goes on without counting those runs of the defect, so none of the numbers below is settled. That leaves no calculated state at a charge of +2, though one there may be stable. It may lie far lower, so any formation energy below may be far too high, and any charge beyond those that were calculated is a guess. As the Fermi level rises through the gap, the defect's charge goes from +1 to 0. (+1/0) lies 1.09 eV above the valence-band top and 3.23 eV below the conduction-band bottom: its hole traps itself on a single Rh (one with 6 F neighbours). That comes from the closed shell's own orbital, counted from the band edge, which avoids the self-interaction that spreads such a carrier. This level moves with that edge, so HSE06's shift is no part of its depth. This study doesn't try the perfect crystal, which may trap a hole as deeply by itself.", "At a charge of 0, it has 6 F at 2.22 Å, where Sc had 6 F at 2.02 Å. At a charge of +1 the defect has the trapped hole. 78% of its orbital is on one Rh. The Rh's 6 bonds to F, of 1.97 to 1.99 Å, shorten by between 0.03 and 0.09 Å.", "Formation energy, not settled: 0.82 eV with the Fermi level in mid-gap (−0.27 eV at the valence-band top and 0.82 eV at the conduction-band bottom), under the conditions of growth that favour the defect most, with chemical potentials, counted from the elements at 0 K, of −10.72 eV for Sm and −9.78 eV for Sc, in equilibrium with solid RhF₃ from the Materials Project and solid SmF₃ from the Materials Project. Where the energy is below zero, the defect would form until it had moved the Fermi level. These energies put the crystal 22 meV per atom above its competing phases, which is within the functional's error, so the chemical potentials are those at which those phases coexist.", "At a charge of +1 the defect can capture an electron from the conduction-band bottom, which frees 3.23 eV. Its luminescence isn't settled, since its levels aren't, so these numbers are only for information. The atoms then move, by 2.2 amu^½ Å in mass-weighted distance, and give 0.98 eV to phonons, so the emission peaks at 2.26 eV. Of that relaxation, 0.33 eV is the correction for the cell's size, mostly for the ions' polarisation beyond it. The motion and its forces are only those within the cell. By the forces that set off that motion, the phonons' mean energy is 74 meV, and so the Huang–Rhys factor is 13. That makes the band 0.63 eV wide at half its height in the cold, and 0.67 eV at 300 K. The two states' parabolas cross 1.3 eV up, which is the classical barrier to capture without light. Any error in HSE06's gap passes into these energies.", "At a charge of +2 at least one starting structure didn't settle, or rearranged the whole cell, and is left out. The 4f electrons of Sm are held in the core, so any band edge, level or trapping that they would bring is left out."]}, "run_times": {"this_property": ["Our DFT code, r²SCAN single point (8 atoms, 98 k-points): 6 s on 4 vCPUs (Intel Xeon).", "Our DFT code, HSE06 single point with band energies (8 atoms, 98 k-points, bands at 3 k-points): 28 s on 16 vCPUs (Intel Xeon).", "Our DFT code, r²SCAN single point with band energies (8 atoms, 6×6×6 k-mesh, bands at 4 k-points): 6 s on 4 vCPUs (Intel Xeon).", "Our DFT code, r²SCAN DFPT Γ-point phonons, permittivity and Born charges with their ground state (8 atoms, 162 k-points, 648-point k-mesh for the field's response in a reduced basis): 2.9 min on 16 vCPUs (Intel Xeon).", "pydefect, finite-size charge corrections, 15 runs: 2 to 3 s each on 4 vCPUs (AMD EPYC), summing to 35 s.", "Its runs, timed or not, include those on the perfect crystal, and any on an element, but not those behind its hull of competing phases."]}}